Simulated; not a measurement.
{"formula": "PdGeTeO6", "space_group": "P-31c", "property": "altermagnetism and spin splitting", "method": {"name": "r²SCAN", "program": "dft", "known_error": "Its classing of a given order agreed with a second analysis for all 137 antiferromagnets in our tests, and r²SCAN overstated the largest splitting by 40% in the one metal that we set against photoemission (Yang et al., arXiv:2405.12575)."}, "notes": ["In the calculated order, spins are opposed in all of the Pd–Pd pairs at 4.67 Å and in none at 5.04 Å. The real crystal's pattern can be another.", "A mean splitting is over a k-mesh with points where symmetry allows no splitting, which in our tests made it typically 5% too low, and can hide most of a small one.", "The remaining notes are on the crystal's structure and ground state.", "r²SCAN can choose the wrong magnetic order, or give one to a crystal that really has none."], "caution": "The crystal's structure or ground state is in some doubt; see the notes after the results.", "values": {"is_altermagnet": true, "largest_spin_moment_within_a_sphere_μB": 1.36, "wave_type": "g", "mean_splitting_in_the_top_1_eV_of_filled_states_eV": 0.003, "mean_splitting_in_the_bottom_1_eV_of_empty_states_eV": 0.006, "largest_splitting_in_those_filled_states_eV": 0.029, "is_clearly_below_other_sorts_of_order": true, "best_other_order_less_best_altermagnet_meV_per_magnetic_atom": 13}, "structure": {"cell": {"a": 5.045, "c": 9.335}, "sites": [["Pd", "2b", 0, 0, 0], ["Ge", "2c", "1/3", "2/3", 0.25], ["Te", "2d", "2/3", "1/3", 0.25], ["O", "12i", 0.0051, 0.3689, 0.1381]], "relaxed_in": "r²SCAN", "starting_structure": "a calculated one from the Alexandria database"}, "ground_state": {"method": "r²SCAN", "program": "dft", "energy_above_hull_meV_per_atom": 30, "magnetic_order": "antiferromagnetic"}, "notes_on_the_results": {"notes": ["It is an altermagnet, of g-wave type. No translation or inversion takes one spin's atoms to the other's, but a twofold rotation does. So the two spins' bands are split, with a sign that changes across four surfaces through Γ. Of the orders that were searched, the best that isn't an altermagnet lies 13 meV per Pd higher. That compares the best order of each sort on the structure and k-points of the search's rougher runs, and so leaves out what each gains by relaxing. An order that alternates from cell to cell is no altermagnet. For each of the 3 distinct ways to double the cell, the one that is most like this order was also run, with no atom moved from this order's own relaxed structure. The lowest of those, which alternates across the (001) planes, lies 21 meV per Pd higher. The energy that is given for the best other order counts the lowest of the doubled cells too.", "The splittings leave out spin–orbit coupling, and are between each band and the same band of the other spin at its k-point. The largest splitting found in the top 1 eV of the filled states is 0.029 eV, between −0.46 and −0.44 eV from the valence top, at a point near k = (0.38, 0, 0.3). Bands are paired in order of energy, which understates a splitting where they cross. Here k is in the reciprocal axes of the conventional cell.", "The remaining notes are on the crystal's structure and ground state.", "Without a U, the gap in r²SCAN of a compound with moments on an open d shell can be several times too narrow."]}, "run_times": {"this_property": ["r²SCAN single point, 4 runs (spin-polarised): from 11 s (18 atoms, 144 k-points) to 44 s (36 atoms, 72 k-points) on 16 vCPUs (AMD EPYC), summing to 1.7 min."]}}